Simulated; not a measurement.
{"formula": "HfGe2O6", "space_group": "C2/c", "property": "relaxed structure and formation energy", "method": {"name": "r²SCAN", "program": "dft", "known_error": "On oxides and halides in our tests, it missed measured formation enthalpies by 0.07 eV per atom and volumes by 1% on average. Its competing phases and elements may have used any of our builds. Put on one zero, their energies agreed within 0.13 meV per atom in nine of ten, but about one magnetic run in fifty ended in another state."}, "notes": ["A learned potential took the relaxation's first steps, and DFT finished it. No distortion of lower symmetry was looked for, except any that an order of spins or orbitals brings, so the crystal may be unstable against one.", "The values with spin–orbit coupling rest on a further run, with no atom moved. All the others leave it out.", "The hull is built from a list of measured and predicted phases of these elements, in the same method. Most of those were relaxed by a learned potential and then loosely by DFT, which in a few left the potential's cell as it was.", "In our tests the cohesive energies of 22 transition metals missed by 0.4 eV per atom on average, and a compound carries its elements' errors in proportion.", "A label such as O1 counts that element's sites, in the structure's order.", "The formation energy is relative to hcp Hf, diamond Ge and O₂ molecules.", "Our list of phases has no other structure of this formula, so none was compared.", "The gap in r²SCAN is typically 20 to 30% too narrow, by our tests."], "structure": {"cell": {"a": 10.187, "b": 9.296, "c": 5.649, "beta": 109.46}, "sites": [["Hf", "4e", 0, 0.107, 0.25], ["Ge", "8f", 0.2012, 0.417, 0.2505], ["O", "8f", 0.1147, 0.0627, 0.6298], ["O", "8f", 0.134, 0.4913, 0.953], ["O", "8f", 0.1456, 0.2405, 0.2303]], "relaxed_in": "r²SCAN", "before_relaxation": {"source": "a calculated one from the Alexandria database", "space_group": "C2/c", "cell": {"a": 10.336, "b": 9.354, "c": 5.698, "beta": 109.45}, "sites": [["Hf", "4e", 0, 0.1071, 0.25], ["Ge", "8f", 0.203, 0.4169, 0.2528], ["O", "8f", 0.1134, 0.0619, 0.6279], ["O", "8f", 0.1355, 0.4848, 0.9492], ["O", "8f", 0.1443, 0.2412, 0.236]]}}, "values": {"formation_energy_eV_per_atom": -2.428, "energy_above_hull_meV_per_atom": 63, "cohesive_energy_eV_per_atom": 5.89, "band_gap_eV": 4.75, "gap_is_direct": false, "least_direct_gap_eV": 4.78, "density_g_per_cm3": 5.53, "volume_Å3_per_atom": 14.01, "magnetic_order": "none", "formation_energy_with_spin_orbit_eV_per_atom": -2.427, "band_gap_with_spin_orbit_eV": 4.75, "least_direct_gap_with_spin_orbit_eV": 4.78, "dimensions_of_bonding": 3, "is_polar": false, "nearest_neighbours_Å": {"Ge–O": 1.73, "Hf–O": 1.97}, "neighbours": {"Hf": "6 O (2 at 1.97, 2 at 2.11 and 2 at 2.20 Å) [HfO₆ octahedron, uneven bonds, angles 74 to 104°]", "Ge": "4 O (2 at 1.73, 1 at 1.74 and 1 at 1.78 Å) [GeO₄ tetrahedron, angles 107 to 114°]", "O1": "1 Ge at 1.78 Å and 2 Hf at 2.11 and 2.20 Å", "O2": "2 Ge at 1.73 and 1.74 Å (136° apart)", "O3": "1 Ge at 1.73 Å and 1 Hf at 1.97 Å (Ge–O–Hf 146°)"}, "shortest_distances_of_other_pairs_Å": {"Ge–Ge": 3.22, "Hf–Ge": 3.4, "Hf–Hf": 3.45}, "lowest_mixture_of_other_formulas": [{"formula": "HfGeO4", "space_group": "I4_1/a", "share_of_atoms": 0.667, "formation_energy_eV_per_atom": -2.828, "structure_is_from": "the Materials Project"}, {"formula": "GeO2", "space_group": "P4_2/mnm", "share_of_atoms": 0.333, "formation_energy_eV_per_atom": -1.818, "structure_is_from": "the Materials Project"}], "energy_above_that_mixture_meV_per_atom": 63}, "notes_on_the_results": {"notes": ["Through its 6 O, Hf shares edges with 2 Hf, and corners with 6 Ge. Through its 4 O, Ge shares corners with 3 Hf and 2 Ge (Ge–O–Ge 136°).", "The relaxed crystal is itself among the listed phases, one from Alexandria.", "No moments survive from a start with parallel spins.", "The band gap is indirect, from the zone-boundary point k = (1, 0, 0) to Γ. The least direct gap lies at Γ. Here k is in the reciprocal axes of the conventional cell."]}, "run_times": {"relaxation_and_ground_state": ["The learned potential PET-MAD, first guess at the structure, which DFT may not use (18 atoms): 12 s on 4 vCPUs (AMD EPYC).", "r²SCAN single point, 2 runs (18 atoms): 6 s (30 k-points) and 17 s (36 k-points, spin-polarised) on 4 vCPUs (AMD EPYC).", "r²SCAN single point (18 atoms, 168 k-points): 10 s on 16 vCPUs (AMD EPYC).", "r²SCAN relaxation (18 atoms, 36 k-points, 6 steps): 7 s on 16 vCPUs (AMD EPYC).", "r²SCAN single point with band energies (18 atoms, 36 k-points, bands at 87 k-points): 6 s on 16 vCPUs (AMD EPYC).", "r²SCAN single point with band energies (18 atoms, 36 k-points, bands at 11 k-points): 9 s on 4 vCPUs (AMD EPYC).", "r²SCAN+SOC single point with band energies (18 atoms, 30 k-points, bands at 11 k-points): 8 s on 16 vCPUs (AMD EPYC).", "Together these used 11 vCPU-minutes."]}}